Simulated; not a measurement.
{"formula": "BaBi2SnS6", "space_group": "R3", "property": "effective masses", "method": {"name": "r²SCAN+rVV10 without spin–orbit coupling or phonons, as the bare bands' conductivity masses, averaged over each edge's carriers at 300 K", "program": "The DFT code and BoltzTraP2 26.3.1", "known_error": "Without spin–orbit coupling, masses in compounds of Tl, Pb, Bi, Po or At can be far off, and in our tests on two lead chalcogenides were about four times the measured ones or more."}, "notes": ["A carrier's mass is the harmonic mean over directions.", "The distance to the next band is the least at one k-point, among the states within 0.1 eV of the edge.", "Spin–orbit coupling on its heavy atoms can change the masses markedly.", "Coordinates of k are in the reciprocal axes of the conventional cell.", "The remaining notes are on the crystal's structure and ground state.", "Without spin–orbit coupling, the gap in r²SCAN+rVV10 of a compound of Pb, Bi or Po can be far wider than the real one, as it is in PbTe and Bi₂Te₃.", "With spin–orbit coupling a gap in r²SCAN+rVV10 is usually too narrow, so it needn't be nearer the real one than the gap without."], "structure": {"cell": {"a": 7.082, "c": 18.831}, "sites": [["Ba", "3a", 0, 0, 0], ["Bi", "3a", 0, 0, 0.2113], ["Bi", "3a", 0, 0, 0.7272], ["Sn", "3a", 0, 0, 0.5274], ["S", "9b", 0.0311, 0.3449, 0.1231], ["S", "9b", 0.0894, 0.7219, 0.2843]], "relaxed_in": "r²SCAN+rVV10", "starting_structure": "a calculated one from the Alexandria database"}, "values": {"electron_mass_mₑ": 1.2, "electron_masses_by_direction_mₑ": {"in the ab plane": 1.2, "along c": 1.1}, "electron_density_of_states_mass_mₑ": 3.6, "effective_density_of_conduction_states_at_300_K_per_cm3": 1.7e+20, "conduction_bottom_at": "near k = (0.16, 0.42, 1)", "distance_to_the_next_conduction_band_eV": 0.92, "hole_mass_mₑ": 0.53, "hole_masses_by_direction_mₑ": {"in the ab plane": 0.62, "along c": 0.41}, "hole_density_of_states_mass_mₑ": 0.51, "effective_density_of_valence_states_at_300_K_per_cm3": 9.1e+18, "valence_top_at": "Γ", "distance_to_the_next_valence_band_eV": 0.72}, "ground_state": {"method": "r²SCAN+rVV10", "program": "dft", "energy_above_hull_meV_per_atom": 112, "magnetic_order": "none"}, "run_times": {"this_property": ["r²SCAN+rVV10 single point with band energies, 3 runs (10 atoms, 50 k-points): from 11 s (bands at 3 k-points) to 18 s (bands at 40 k-points) on 4 vCPUs (AMD EPYC), summing to 40 s.", "r²SCAN+rVV10 single point with band energies, 4 runs (10 atoms, 50 k-points): from 15 s (bands at 263 k-points) to 20 s (bands at 320 k-points) on 16 vCPUs (AMD EPYC), summing to 72 s.", "BoltzTraP2, band interpolation and Boltzmann transport (10 atoms, 2 bands, 529 irreducible k-points): 16 s on 4 vCPUs (AMD EPYC).", "Together these used 23 vCPU-minutes."]}}